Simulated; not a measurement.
{"formula": "ScMg3Pd6", "space_group": "P2_1/m", "property": "plasma frequency and Fermi velocity", "method": {"name": "r²SCAN", "program": "The DFT code and BoltzTraP2 26.3.1", "known_error": "In our tests on 28 metals, its plasma frequencies missed the measured ones by 13% in the median and were mostly too high, most of all in the magnets Fe and FeSn, at 1.7 and 2.6 times the measured."}, "notes": ["BoltzTraP2 interpolated the bands from 10368 irreducible k-points. The sums over the Fermi surface are at 300 K, without spin–orbit coupling. The plasma frequency is Drude's, unscreened. All electrons are taken to have one mean free path λ, which isn't calculated. Correlations that make electrons heavier are left out."], "values": {"plasma_frequency_eV": 3.88, "rms_fermi_velocity_1e5_m_per_s": 5.85, "resistivity_times_mean_free_path_1e-16_ohm_m2": 20.5, "lowest_plasma_frequency_eV": 3.28, "highest_plasma_frequency_eV": 4.23, "resistivity_times_mean_free_path_along_best_axis_1e-16_ohm_m2": 17.8, "resistivity_times_mean_free_path_along_worst_axis_1e-16_ohm_m2": 27.6}, "structure": {"cell": {"a": 8.309, "b": 4.173, "c": 9.181, "beta": 97.31}, "sites": [["Sc", "2e", 0.0616, 0.25, 0.3775], ["Mg", "2e", 0.2463, 0.25, 0.0216], ["Mg", "2e", 0.4488, 0.25, 0.6028], ["Mg", "2e", 0.6531, 0.25, 0.1916], ["Pd", "2e", 0.1549, 0.25, 0.7054], ["Pd", "2e", 0.3689, 0.25, 0.3079], ["Pd", "2e", 0.5424, 0.25, 0.8983], ["Pd", "2e", 0.7462, 0.25, 0.4908], ["Pd", "2e", 0.8474, 0.25, 0.7913], ["Pd", "2e", 0.9402, 0.25, 0.0918]], "relaxed_in": "r²SCAN", "starting_structure": "a calculated one from the Alexandria database"}, "ground_state": {"method": "r²SCAN", "program": "dft", "energy_above_hull_meV_per_atom": 40, "magnetic_order": "none"}, "notes_on_the_results": {"notes": ["The plasma frequency is 4.23 eV at 6° from [101], 4.06 along b and 3.28 along [10−1], with a root mean square of 3.88. On their own k-mesh, these sums have 0.27 states per eV and atom at the Fermi level.", "The resistivity times λ is 17.8 × 10⁻¹⁶ Ω m² at 6° from [101], 18.6 along b and 27.6 along [10−1], with a harmonic mean of 20.5."]}, "run_times": {"this_property": ["r²SCAN single point with band energies, 36 runs (20 atoms, 150 k-points): from 36 s (bands at 437 k-points) to 2.1 min (bands at 576 k-points) on 16 vCPUs, summing to 43 min.", "BoltzTraP2, band interpolation and Boltzmann transport, 4 runs (20 atoms): from 3 s (6 bands, 72 irreducible k-points) to 11 s (8 bands, 1,312 irreducible k-points) on 4 vCPUs (Intel Xeon), summing to 23 s.", "BoltzTraP2, band interpolation and Boltzmann transport, 2 runs (20 atoms, 8 bands): 45 s (3,616 irreducible k-points) and 5.5 min (10,368 irreducible k-points) on 32 vCPUs.", "Together these used 15 vCPU-hours."]}}